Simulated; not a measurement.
{"formula": "La2ScPd4Sb3", "space_group": "P-4m2", "property": "optical response and colour of a metal", "method": {"name": "r²SCAN", "program": "dft", "known_error": "In our tests on 21 metals, its reflectance near 633 nm missed the measured one by 4 percentage points in the median, but by 19 to 28 in copper, TiN and AuAl₂, and in an earlier test by 38 in VN."}, "notes": ["The spectrum is that of independent particles, without local fields or spin–orbit coupling. The free electrons' damping isn't calculated, but taken as 0.1 eV. The transitions between bands are smeared by 0.1 eV, and their lifetimes, which would smooth peaks and dips, are left out.", "A reflectance is a flat surface's at normal incidence, and the colour is that of its mirror reflection in daylight. They and ε are means over polarisations. The film is free-standing and has that mean ε, and the sunlight is AM1.5G. The sphere is far smaller than the wavelength, and a value for a range is a mean over photon energy. The dip is the lowest clear local minimum from 390 to 750 nm, and its place is only rough.", "r²SCAN misplaces the f levels of La, so the transitions from or to them are unreliable.", "The lowest plasmon is taken as the first energy at which ε₁ rises through zero with an ε₂ under 2, or under 5 if that zero is sharp. The strongest peak of energy loss can lie far higher. Over 8 eV ε₁ often grazes zero, so the plasmon can be many eV wide, and another zero could have counted. Its energy hasn't been tested against measurement."], "values": {"unscreened_plasma_energy_of_free_electrons_eV": 2.35, "least_unscreened_plasma_energy_over_polarisations_eV": 1.57, "polarisation_of_plasmon_and_onset": "across c", "lowest_plasmon_eV": 12.88, "interband_onset_eV": null, "reflectance_percent": {"450 nm": 46, "550 nm": 43, "633 nm": 47, "650 nm": 47}, "permittivity_at_633_nm": {"ε1": 3.9, "ε2": 14}, "dip_in_reflectance": {"wavelength_nm": 540, "reflectance_percent": 42}, "interband_ε2": {"0.5 eV": 40, "0.75 eV": 30, "1 eV": 23, "1.25 eV": 25, "1.5 eV": 22, "2 eV": 14, "3 eV": 11, "5 eV": 7.4}, "colour_CIELAB": {"L*": 72, "a*": 3, "b*": -1, "C*": 3}, "sunlight_absorbed_by_an_opaque_piece_percent": 51, "daylight_through_a_10_nm_film_percent": 32, "width_of_hyperbolic_range_eV": 0.0, "absorption_of_a_small_sphere_in_water_um2_per_um3": {"400 to 700 nm": 16, "700 to 1350 nm": 5.9}, "mean_interband_ε2_from_800_to_2500_nm": 27}, "structure": {"cell": {"a": 4.471, "c": 11.355}, "sites": [["La", "2g", 0, 0.5, 0.2741], ["Sc", "1a", 0, 0, 0], ["Pd", "1c", 0.5, 0.5, 0.5], ["Pd", "1d", 0, 0, 0.5], ["Pd", "2g", 0, 0.5, 0.8639], ["Sb", "1b", 0.5, 0.5, 0], ["Sb", "2g", 0, 0.5, 0.6331]], "relaxed_in": "r²SCAN", "starting_structure": "a calculated one from the Alexandria database"}, "ground_state": {"method": "r²SCAN", "program": "dft", "energy_above_hull_meV_per_atom": 113, "magnetic_order": "none"}, "notes_on_the_results": {"notes": ["The free electrons' plasma energy is 2.35 eV (2.7 across c and 1.6 along c). The plasmon is given for light polarised across c, where the crystal conducts best. That polarisation's ε₁ first rises through zero at 0.77 eV, but with an ε₂ of 25 that is too damped to count as a plasmon. The lowest zero that is sharp, or has little loss, is the plasmon at 12.88 eV.", "For light polarised across c, the ε₂ of the transitions between bands is already over 1 at 0.3 eV, the lowest energy that is looked at, so no onset is given. A clear window, in which it stays under 1 just above the plasmon, is looked for only where the plasmon lies under 5 eV.", "At 633 nm, by axis, ε is 7.9 + 14i across c and −4.1 + 14i along c. Depending on the polarisation, it reflects 43% across c and 54% along c, a contrast of 12 points by the unrounded values.", "The absorption of a small sphere of it in water has no strong, clear peak between 0.5 and 5 eV, but rises to 51 μm² per μm³ by 5 eV. The sphere's plasmon needs ε₁ near −3.5 and a small ε₂.", "From 1.42 eV to 2.20 eV, ε₁ is negative for one polarisation and positive for another, and that is the widest of several such stretches. But to count as hyperbolic it has to be larger in size than ε₂ in both, and no such range is 0.05 eV wide. Within that stretch it comes nearest at 1.68 eV, where ε is 5.8 + 12i across c and −8.3 + 23i along c."]}, "run_times": {"this_property": ["r²SCAN single point with independent-particle optics (10 atoms, 256 k-points, 128-point k-mesh for the optics, 189 bands, k·p interpolation between the k-points): 3.2 min on 4 vCPUs (Intel Xeon)."]}}